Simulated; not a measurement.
{"material": "amorphous Hf₃₇Al₃₃Sc₃₀ oxide", "nominal_atomic_percent": {"Al": 12.29, "Hf": 13.78, "O": 62.76, "Sc": 11.17}, "how_its_cells_were_made": "The learned potential PET-MAD-S 1.6 cooled 6 melts of about 102 atoms (starting temperature 3900 to 4500 K) at 86 to 99 K/ps, with its pressure corrected to DFT's, to 45% of their starting temperature, and then to 300 K in a few ps. VASP, in r²SCAN+rVV10 without spin, then relaxed each glass's atoms and volume at 0 K. Springs kept the hot anions from pairing. So fast a quench leaves more disorder than a real glass has, and the composition may really crystallise or unmix.", "cell": "Number 1 of 6. One cell's values scatter about the glass's.", "atoms_in_the_cell": {"Al": 13, "Hf": 14, "O": 64, "Sc": 11}, "structure": {"method": "A learned potential's quench, last relaxed in r²SCAN+rVV10 by our DFT code.", "cubic_cell_side_angstrom": 10.911, "positions_angstrom": {"Al": [[6.52, 0.54, 10.51], [4.94, 2.14, 4.9], [5.14, 4.63, 5.58], [6.1, 0.71, 7.33], [2.14, 4.12, 1.64], [4.01, 8.63, 3.19], [8.6, 4.03, 8.88], [0.31, 1.44, 1.29], [6.17, 6.6, 1.44], [9.43, 0.35, 6.91], [2.87, 4.4, 9.8], [6.24, 7.29, 4.44], [3.35, 6.95, 5.41]], "Hf": [[7.35, 8.06, 10.07], [9.6, 9.31, 2.61], [4.33, 8.89, 0.26], [1.78, 0.64, 4.09], [1.77, 4.0, 5.32], [3.25, 9.74, 7.31], [10.52, 3.61, 3.19], [10.64, 8.69, 8.09], [4.78, 6.89, 8.39], [0.74, 8.73, 5.17], [7.79, 1.42, 3.25], [8.99, 3.72, 6.1], [9.66, 10.43, 10.42], [0.37, 2.1, 8.62]], "O": [[3.55, 3.08, 1.39], [8.21, 0.94, 10.72], [9.9, 3.16, 9.67], [4.47, 3.6, 9.75], [2.04, 2.87, 9.53], [6.16, 9.73, 10.56], [1.55, 8.61, 7.16], [7.7, 3.2, 7.59], [2.3, 10.29, 5.52], [2.92, 5.85, 8.8], [3.58, 8.6, 9.15], [7.17, 2.78, 1.92], [0.82, 2.28, 4.5], [2.03, 5.93, 5.9], [4.88, 7.73, 1.93], [7.31, 3.82, 10.12], [7.82, 5.17, 5.18], [1.79, 0.82, 2.03], [5.79, 1.18, 9.01], [2.41, 8.29, 0.69], [10.45, 7.31, 6.42], [8.68, 9.09, 0.81], [8.88, 8.99, 9.09], [5.29, 5.06, 7.3], [10.22, 9.83, 6.24], [1.06, 3.69, 7.23], [10.69, 10.44, 1.33], [10.02, 2.01, 6.81], [3.38, 10.91, 10.78], [10.23, 7.79, 3.78], [5.73, 4.97, 1.8], [7.69, 0.21, 6.74], [1.57, 4.54, 3.28], [3.66, 1.38, 3.9], [6.22, 0.91, 4.36], [9.67, 1.8, 2.13], [5.34, 8.81, 4.29], [5.32, 2.15, 6.68], [3.81, 9.99, 2.16], [8.25, 10.37, 3.56], [9.46, 5.0, 7.68], [7.59, 6.63, 0.38], [0.23, 6.85, 8.97], [0.39, 1.02, 10.5], [8.77, 2.73, 4.31], [0.35, 10.13, 3.75], [4.07, 7.8, 6.74], [9.11, 4.5, 2.14], [2.21, 5.27, 0.28], [10.49, 4.71, 5.05], [5.17, 10.29, 6.74], [2.65, 8.0, 4.17], [5.2, 7.14, 10.48], [3.68, 3.6, 5.41], [0.57, 9.21, 9.91], [7.54, 8.05, 5.38], [0.62, 3.19, 1.41], [10.23, 0.17, 8.47], [5.96, 3.55, 4.42], [6.67, 7.38, 8.34], [7.12, 6.68, 3.06], [5.49, 1.36, 0.73], [4.87, 6.19, 4.8], [2.58, 0.56, 8.12]], "Sc": [[5.85, 3.4, 8.27], [5.51, 3.44, 0.67], [0.48, 5.71, 7.39], [9.06, 6.77, 5.09], [6.72, 9.93, 5.22], [1.87, 7.15, 10.06], [7.25, 4.59, 3.18], [8.75, 3.07, 0.61], [3.86, 1.07, 1.85], [1.63, 10.1, 0.47], [3.56, 1.5, 9.5]]}}, "density": {"method": "The volume that VASP's r²SCAN+rVV10 gave after the learned potential's quench.", "known_error": "It was 4% from the measured density (root mean square) in 45 oxide glasses and dense films.", "g_per_cm3": 5.58}, "thermal_conductivity": {"method": "Calculated by the harmonic theory of Allen and Feldman, in r²SCAN+rVV10 without spin, by our plane-wave PAW DFT code. That relaxed the cell's atoms again at its volume, to 0.003 eV/Å, and found its force constants by perturbation theory, at 500 eV and Γ. They were interpolated to 4×4×4 wavevectors, with the long-ranged forces of the Born charges. A mode's diffusivity sums its couplings to the others by the heat flux, and we gave that sum's delta function a Gaussian's standard deviation of 1.2 meV, which is four spacings of the lower half of the modes. The modes have Bose–Einstein statistics, and the structure is frozen at every temperature. Anharmonicity, the long free paths of sound waves, any electrons' heat and a film's interfaces are left out.", "known_error": "It usually reads low, and it failed its check on films. For about 55 bulk oxide glasses at room temperature, it gave a median 0.8 of the measured value, and 0.65 to 1.1 for eight in ten. About a quarter of those were measured as diffusivities, which we multiplied by our own heat capacities. For 19 oxide and nitride films the median was 0.8 too, but that range was 0.5 to 1.6, and it predicted the changes between one laboratory's films no better than assuming none. In–Zn and In–Ga–Zn oxides read 0.45 to 0.75, and no oxide of Hf or Zr could be checked. Other temperatures are nearly unchecked, and the cold values can be much lower still, as Si₃N₄'s was at 100 K.", "at_300_k_w_per_m_k": 0.881, "along_x_y_and_z_at_300_k_w_per_m_k": [0.875, 0.85, 0.919], "by_temperature_w_per_m_k": {"100 K": 0.388, "150 K": 0.567, "200 K": 0.704, "250 K": 0.806, "300 K": 0.881, "400 K": 0.978, "500 K": 1.03, "600 K": 1.07}}, "dielectric_response": {"method": "Perturbation theory in r²SCAN+rVV10 by our DFT code, on a shifted 2×2×2 mesh, with the ions' part from the harmonic modes at Γ. One soft mode can dominate that part in a cell.", "known_error": "These weren't themselves checked against measurements. In 356 oxide cells both constants were a median 2% above those of a method in VASP, whose static constant erred by about 25% against measured oxides. That one was 1.6 to 1.8 times too high for five of nine films with much La or Zr, and only 0.4 to 0.6 of the four highest measured constants, those of Nb₂O₅, SrTa₂O₆, LaLuO₃ and a bismuth borate.", "electronic_dielectric_constant": 3.6, "static_dielectric_constant": 14.8, "mean_born_charges_e": {"Al": 2.86, "Hf": 4.63, "O": -2.21, "Sc": 3.61}}, "run_times": ["r²SCAN+rVV10 relaxation, perturbation theory with a field and Allen–Feldman sums in our DFT code (102 atoms): 608 s on 16 vCPUs (AMD EPYC)."]}